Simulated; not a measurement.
{"formula": "Ga7Al3", "space_group": "P-1", "property": "orbital make-up of the electronic states", "method": {"name": "r²SCAN, with Löwdin's projections of the states", "program": "our DFT code", "known_error": "In our tests on 61 crystals, our DFT code and VASP agreed within 0.05 eV on a centre and 1 point on a share nine times in ten, but another choice of orbitals often changes a share by 10 to 60% of itself, and typically moves a centre by 0.1 eV, or by 0.3 for an early metal's d and 0.7 for a metal's p."}, "notes": ["Our DFT code projects the states on free atoms' orbitals, made orthogonal by Löwdin's method, and our own script averages over energy, so counts and shares are approximate.", "A shell's centre is the mean energy of the middle 80% of its filled states, over all its element's atoms, and its marks are the means around their 10% and 90% points. Its count includes its share of the bonds, so a formally empty shell has one too.", "Energies are from the Fermi level, and states are counted down to −17 eV. A shell may have gaps between its marks, so its centre is a mean and needn't be a level. Weight in a distant band can pull a mark far out, and the centre too.", "Densities of states are of both spins, and are converged to about 5%, except beside narrow peaks and in dips. Those at the Fermi level are averaged over about 0.1 eV, so beside a steep edge they take in its tail.", "The rest of the states lies in shells that aren't named, such as most elements' outer s, or in no orbital, as between the atoms.", "The remaining notes are on the crystal's structure and ground state.", "The crystal's structure is within 0.1 Å of space group C2/m."], "caution": "The crystal's structure or ground state is in some doubt; see the notes after the results.", "structure": {"cell": {"a": 2.887, "b": 5.496, "c": 11.792, "alpha": 107.25, "beta": 83.44, "gamma": 89.73}, "sites": [["Ga", "1a", 0, 0, 0], ["Ga", "2i", 0.2945, 0.5765, 0.4144], ["Ga", "2i", 0.1191, 0.1023, 0.7931], ["Ga", "2i", 0.5743, 0.608, 0.8194], ["Al", "1c", 0, 0.5, 0], ["Al", "2i", 0.2891, 0.0678, 0.408]], "relaxed_in": "r²SCAN", "starting_structure": "a calculated one from the Alexandria database"}, "values": {"filled_shells": {"Ga 4s": {"electrons_per_atom": 1.2, "centre_eV": -5.67, "lower_mark_eV": -10.2, "upper_mark_eV": -1.3}, "Ga 4p": {"electrons_per_atom": 1.9, "centre_eV": -4.16, "lower_mark_eV": -9.2, "upper_mark_eV": -0.8}, "Al 3p": {"electrons_per_atom": 1.9, "centre_eV": -4.76, "lower_mark_eV": -9.5, "upper_mark_eV": -1.0}}, "states_at_the_fermi_level_per_eV_per_atom": 0.31, "mean_states_per_eV_per_atom_in_ranges_from_the_fermi_level": {"−1.5 to 0 eV": 0.34, "−0.3 to 0 eV": 0.31, "0 to 0.3 eV": 0.34, "0 to 1.5 eV": 0.38}, "shares_at_the_fermi_level_percent": {"Ga 4p": 51, "Ga 4s": 21, "Al 3p": 17, "the rest": 12}, "states_at_the_fermi_level_per_eV_per_atom_of_its_element": {"Ga 4s": 0.093, "Ga 4p": 0.23, "Al 3p": 0.18}}, "ground_state": {"method": "r²SCAN", "program": "our DFT code", "energy_above_hull_meV_per_atom": 102, "magnetic_order": "none"}, "notes_on_the_results": {"notes": ["Within 1.5 eV of the Fermi level the density of states, per eV and atom and averaged over about 0.1 eV, is highest (0.42) at +1.15 eV. Within 1.5 eV of the Fermi level it is lowest (0.30) at −0.25 eV.", "The remaining notes are on the crystal's structure and ground state.", "The crystal's relaxation moved far from the starting structure."]}, "run_times": {"this_property": ["Our DFT code, r²SCAN single point with density of states (10 atoms, 336 k-points, 1,656-point k-mesh for the density of states): 57 s on 16 vCPUs (AMD EPYC)."]}}